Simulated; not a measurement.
{"series": "Films of Pd2Al3 (D513) with diffuse faces", "what_changes": "the face and the current's direction", "about": "These values are gathered from the members' own records, and the series may have further members that aren't given here. A pair of members is compared in the methods that have both. The methods disagree on it if two put it in opposite orders, each by more than any stated margin, and it's otherwise too close to tell if one is within that margin. Signs are counted likewise. A percentage is null where the mean size is within the margin. Agreement between methods doesn't show that they're right.", "quantities": [{"quantity": "the resistivity at 10 nm and 295 K, in µΩ cm", "methods_and_checks": ["Plane-wave PAW DFT, on perfect crystals, each at its functional's own 0 K lattice. Each film or square line is a flawless single crystal at 295 K, with the bulk's bands, and with walls that are assumed to scatter every electron diffusely. Grain boundaries, liners, surface states and confinement are left out, so the narrowest widths only show that model's limit. It's solved in the relaxation-time approximation, in which each state takes the transport time of the nearest patch of the Fermi surface in the bulk's full Boltzmann solution for scattering by phonons. A mean is over 192 evenly spread orientations, as for long grains in series. This model passed its lab check on elemental metals' films. With diffuse faces the main method differed from 16 measured rises in resistivity of thin single-crystal films, of 6 elemental metals and nearly all from one laboratory, by 39% on average (12 too low), where our limit for passing is 50%, and gave about half of the one magnet's. It differed from 12 less certain values by a factor of 1.5 on average. An earlier study of this model missed a stricter limit on more films. Lines are unchecked. No compound has a firm check. The indices count a conventional cell whose a, b and c are 4.22, 4.22 and 5.16 Å."], "members": [{"member": "(0001), with the current along [11-20]", "r²SCAN": 11.2, "PBEsol": 11.3, "RPBE": 12.3, "r²SCAN with spin–orbit coupling": 11.2}, {"member": "(0001), with the current at right angles to [11-20]", "r²SCAN": 11.2, "PBEsol": 11.3, "RPBE": 12.3, "r²SCAN with spin–orbit coupling": 11.2}, {"member": "(10-10), with the current along [-12-10]", "r²SCAN": 12.6, "PBEsol": 12.7, "RPBE": 13.8, "r²SCAN with spin–orbit coupling": 12.6}, {"member": "(10-10), with the current at right angles to [-12-10]", "r²SCAN": 14.8, "PBEsol": 14.3, "RPBE": 15.6, "r²SCAN with spin–orbit coupling": 15.4}, {"member": "(11-20), with the current along [0001]", "r²SCAN": 14.2, "PBEsol": 13.7, "RPBE": 15.0, "r²SCAN with spin–orbit coupling": 14.8}, {"member": "(11-20), with the current at right angles to [0001]", "r²SCAN": 10.8, "PBEsol": 10.7, "RPBE": 11.5, "r²SCAN with spin–orbit coupling": 11.0}, {"member": "(10-11), with the current along [-12-10]", "r²SCAN": 11.8, "PBEsol": 11.9, "RPBE": 13.0, "r²SCAN with spin–orbit coupling": 11.8}, {"member": "(10-11), with the current at right angles to [-12-10]", "r²SCAN": 18.0, "PBEsol": 17.5, "RPBE": 18.7, "r²SCAN with spin–orbit coupling": 18.3}], "agreement": {"margin": 0.1, "all methods": {"on_each_member's_sign": {"agree": 8, "disagree": 0}, "on_each_pair's_order": {"agree": 27, "disagree": 0, "too_close_to_tell": 1}}, "PBEsol against r²SCAN": {"on_each_member's_sign": {"agree": 8, "disagree": 0}, "on_each_pair's_order": {"agree": 27, "disagree": 0, "too_close_to_tell": 1}, "mean_difference": -0.15, "mean_absolute_difference_as_percent_of_the_mean_size": 1.9, "mean_absolute_difference_in_changes_between_members_as_percent_of_their_mean_size": 11.8}, "RPBE against r²SCAN": {"on_each_member's_sign": {"agree": 8, "disagree": 0}, "on_each_pair's_order": {"agree": 27, "disagree": 0, "too_close_to_tell": 1}, "mean_difference": 0.95, "mean_absolute_difference_as_percent_of_the_mean_size": 7.3, "mean_absolute_difference_in_changes_between_members_as_percent_of_their_mean_size": 9.2}, "r²SCAN with spin–orbit coupling against r²SCAN": {"on_each_member's_sign": {"agree": 8, "disagree": 0}, "on_each_pair's_order": {"agree": 27, "disagree": 0, "too_close_to_tell": 1}, "mean_difference": 0.213, "mean_absolute_difference_as_percent_of_the_mean_size": 1.6, "mean_absolute_difference_in_changes_between_members_as_percent_of_their_mean_size": 10.6}}}]}